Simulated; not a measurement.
{"formula": "CsNa3Li12Ge4O16", "space_group": "I4/m", "property": "Seebeck coefficient against doping and temperature", "of": {"carriers": "holes"}, "method": {"name": "Boltzmann equation at a constant relaxation time, on r²SCAN's bands with spin–orbit coupling", "program": "The DFT code and BoltzTraP2 26.3.1", "known_error": "In our only tests with gaps over 1 eV in r²SCAN, on three oxides and TiCoSb, whose gaps reach 2.2 eV, it fell short of all 14 measured coefficients, typically by a third."}, "notes": ["BoltzTraP2 interpolated the bands from 67 k-points that symmetry leaves distinct, and misses further points near the edges by about 2 meV.", "Each mass is that of one parabolic band with as many holes and the same conductivity or Seebeck coefficient.", "The values without an axis are for grains of all orientations side by side.", "While one sign of carrier conducts, the coefficient depends on how the relaxation time changes with energy, and not on its length. The second set of values has scattering in proportion to the density of states, which in doped crystals missed measurements by more, nearly always falling short, and sometimes had the wrong sign.", "Doping only moves the Fermi level in the static crystal's bands, which is crude at 10²¹ per cm³. Phonon drag and polarons are left out, and whether the crystal can be so doped or so heated isn't calculated.", "The remaining notes are on the crystal's structure and ground state.", "The gap in r²SCAN is typically 20 to 30% too narrow, by our tests."], "caution": "Some of these results are doubtful; see the notes after them.", "values": {"net_doping_per_cm3": [1e+18, 1e+19, 1e+20, 1e+21], "seebeck_coefficient_microvolt_per_K": {"300 K": [687, 488, 292, 109], "600 K": [761, 562, 364, 171], "900 K": [808, 610, 412, 216]}, "seebeck_coefficient_with_scattering_by_density_of_states_microvolt_per_K": {"300 K": [629, 431, 235, 63], "600 K": [716, 517, 320, 129], "900 K": [765, 567, 369, 173]}, "seebeck_coefficient_by_axis_microvolt_per_K": {"a": {"300 K": [688, 490, 293, 109], "600 K": [759, 561, 363, 168], "900 K": [805, 606, 408, 212]}, "c": {"300 K": [683, 485, 289, 109], "600 K": [765, 567, 369, 178], "900 K": [817, 618, 420, 226]}}, "conductivity_over_relaxation_time_1e18_per_ohm_m_s": {"300 K": [0.0068, 0.068, 0.66, 5.1], "600 K": [0.004, 0.04, 0.4, 3.4], "900 K": [0.0026, 0.026, 0.26, 2.3]}, "conductivity_over_relaxation_time_by_axis_1e18_per_ohm_m_s": {"a": {"300 K": [0.0076, 0.075, 0.74, 5.8], "600 K": [0.0045, 0.045, 0.44, 3.7], "900 K": [0.0029, 0.028, 0.28, 2.5]}, "c": {"300 K": [0.0053, 0.053, 0.51, 3.9], "600 K": [0.0032, 0.032, 0.31, 2.7], "900 K": [0.0021, 0.021, 0.21, 1.9]}}, "fermi_level_below_the_valence_band_top_eV": {"300 K": [-0.15, -0.09, -0.03, 0.05], "600 K": [-0.36, -0.24, -0.12, 0.01], "900 K": [-0.6, -0.42, -0.24, -0.06]}, "conductivity_mass_in_electron_masses": {"300 K": [4.1, 4.2, 4.3, 5.5], "600 K": [7.0, 7.0, 7.1, 8.3], "900 K": [11, 11, 11, 12]}, "seebeck_mass_in_electron_masses": {"300 K": [4.5, 4.5, 4.4, 4.0], "600 K": [4.0, 4.0, 3.9, 3.7], "900 K": [3.8, 3.8, 3.8, 3.7]}, "highest_power_factor_over_relaxation_time_1e10_W_per_m_K2_s": {"300 K": 7.7, "600 K": 10, "900 K": 11}, "doping_at_that_power_factor_per_cm3": {"300 K": 4e+20, "600 K": 8e+20, "900 K": 1e+21}, "seebeck_coefficient_at_that_power_factor_microvolt_per_K": {"300 K": 179, "600 K": 190, "900 K": 216}, "gap_of_these_bands_eV": 4.72}, "structure": {"cell": {"a": 11.141, "c": 6.472}, "sites": [["Cs", "2a", 0, 0, 0], ["Na", "2b", 0, 0, 0.5], ["Na", "4d", 0, 0.5, 0.25], ["Li", "8h", 0.0787, 0.284, 0], ["Li", "16i", 0.1013, 0.7662, 0.2547], ["Ge", "8h", 0.2184, 0.5812, 0], ["O", "8h", 0.096, 0.6798, 0], ["O", "8h", 0.1617, 0.4321, 0], ["O", "16i", 0.0894, 0.1938, 0.2748]], "relaxed_in": "r²SCAN", "starting_structure": "a calculated one from the Materials Project"}, "ground_state": {"method": "r²SCAN", "program": "dft", "energy_above_hull_meV_per_atom": 1, "magnetic_order": "none"}, "notes_on_the_results": {"notes": ["The bands have a gap of 4.72 eV, against a gap of 4.72 eV without spin–orbit coupling.", "Within 0.3 eV of their top, the valence bands have maxima at a point near k = (0, 0, 0.36) (2 valleys), at the zone-boundary point k = (0.5, 0, 0.5) (one valley, 0.14 eV lower), at the zone-boundary point k = (0.5, 0.5, 0) (2 valleys, 0.19 eV lower), at Γ (one valley, shared by 2 bands, 0.24 eV lower) and further off at other points. Here k is in the reciprocal axes of the conventional cell. Valleys with a barrier of under 15 meV between them count as one.", "The highest power factor is sought among the dopings of 10¹⁷ to 10²¹ per cm³ that give the coefficient the carriers' own sign, and leave the Fermi level within 0.5 eV of the gap. At 900 K it is still rising at one of those limits."]}, "run_times": {"this_property": ["r²SCAN+SOC single point with band energies, 3 runs (36 atoms, 24 k-points): from 36 s (bands at 18 k-points) to 63 s (bands at 54 k-points) on 16 vCPUs (Intel Xeon), summing to 2.3 min.", "BoltzTraP2, band interpolation and Boltzmann transport (36 atoms, 25 bands, 67 irreducible k-points): 7 s on 4 vCPUs (AMD EPYC).", "BoltzTraP2, band interpolation and search for valleys (36 atoms, 25 bands, 67 irreducible k-points): 3 s on 4 vCPUs (AMD EPYC).", "Together these used 38 vCPU-minutes."]}}